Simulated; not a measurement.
{"formula": "Ta2Te", "space_group": "C2/m", "property": "Bader charges", "method": {"name": "r²SCAN, with Bader's analysis of the density", "program": "our DFT code", "known_error": "In our tests on over 100 crystals, our DFT code's and VASP's mean charges of an element differed by 0.01 e in the median, and by about 0.3 e at most, in perchlorates, where our DFT code's match a calculation with all the electrons."}, "notes": ["Sites are numbered by element in the order of the structure's list, and are given only where an element's atoms differ by 0.05 e or more.", "A Bader charge is not an oxidation state: in a salt it's usually smaller, and in an alloy it also counts how the atoms share the space.", "Our own script averages the atoms' charges, and gives any maximum of the density on a bond between two like atoms of a non-metal or metalloid to those atoms.", "Electrons between the atoms, as in an electride, count as an atom's unless the density has a maximum there.", "The values leave out spin–orbit coupling."], "caution": "The crystal's structure or ground state is in some doubt; see the notes after the results.", "structure": {"cell": {"a": 14.648, "b": 3.563, "c": 9.489, "beta": 93.06}, "sites": [["Ta", "4i", 0.0843, 0, 0.4136], ["Ta", "4i", 0.2142, 0, 0.1475], ["Ta", "4i", 0.2582, 0, 0.6197], ["Ta", "4i", 0.4116, 0, 0.3628], ["Te", "4i", 0.1397, 0, 0.8668], ["Te", "4i", 0.4326, 0, 0.817]], "relaxed_in": "r²SCAN", "starting_structure": "a calculated one from the Alexandria database"}, "values": {"mean_charges_e": {"Ta": 0.43, "Te": -0.86}, "charges_of_unlike_sites_e": {"Ta1": 0.25, "Ta2": 0.71, "Ta3": 0.35, "Ta4": 0.41}, "mean_basin_volumes_Å3": {"Ta": 17.4, "Te": 26.9}}, "ground_state": {"method": "r²SCAN", "program": "our DFT code", "energy_above_hull_meV_per_atom": 95, "magnetic_order": "none"}, "notes_on_the_results": {"notes": ["The remaining notes are on the crystal's structure and ground state.", "Another structure of this formula, one built by analogy with a form of Ta₂Se, in space group P4/nmm, lies 71 meV per atom below the crystal."]}, "run_times": {"this_property": ["Our DFT code, r²SCAN single point with Bader charges (12 atoms, 432 k-points): 27 s on 16 vCPUs (AMD EPYC)."]}}